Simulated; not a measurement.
{"formula": "Hf3Co2Ni", "space_group": "Cmmm", "property": "Bader charges", "method": {"name": "r²SCAN, with Bader's analysis of the density", "program": "our DFT code", "known_error": "In our tests on over 100 crystals, our DFT code's and VASP's mean charges of an element differed by 0.01 e in the median, and by about 0.3 e at most, in perchlorates, where our DFT code's match a calculation with all the electrons."}, "notes": ["A Bader charge is not an oxidation state: in a salt it's usually smaller, and in an alloy it also counts how the atoms share the space.", "Our own script averages the atoms' charges, and gives any maximum of the density on a bond between two like atoms of a non-metal or metalloid to those atoms.", "Electrons between the atoms, as in an electride, count as an atom's unless the density has a maximum there.", "The values leave out spin–orbit coupling.", "The remaining notes are on the crystal's structure and ground state.", "r²SCAN puts the magnetic metals Cr, Fe and Co too low in energy beside many of their compounds, so one that has been made can seem unstable, most of all where that element is among its competing phases.", "r²SCAN can give a metal moments that are too large, or that the real one lacks, and can choose the wrong order."], "caution": "The crystal's structure or ground state is in some doubt; see the notes after the results.", "structure": {"cell": {"a": 4.482, "b": 13.458, "c": 3.159}, "sites": [["Hf", "2a", 0, 0, 0], ["Hf", "4i", 0, 0.3331, 0], ["Co", "4j", 0, 0.1668, 0.5], ["Ni", "2c", 0.5, 0, 0.5]], "relaxed_in": "r²SCAN", "starting_structure": "a calculated one from the Alexandria database"}, "values": {"mean_charges_e": {"Hf": 1.37, "Co": -1.34, "Ni": -1.42}, "mean_basin_volumes_Å3": {"Hf": 14.2, "Co": 17.6, "Ni": 17.6}}, "ground_state": {"method": "r²SCAN", "program": "our DFT code", "energy_above_hull_meV_per_atom": 61, "magnetic_order": "ferrimagnetic", "kind_of_order_is_decided_in_this_method": false}, "notes_on_the_results": {"notes": ["The remaining notes are on the crystal's structure and ground state.", "The magnetic order is undecided, since the lowest states are too close to rank with confidence.", "In its magnetic order, a distortion shifts atoms by up to 0.02 Å, which is averaged out in the structure that is given."]}, "run_times": {"this_property": ["Our DFT code, r²SCAN single point with Bader charges (12 atoms, 480 k-points, spin-polarised): 63 s on 16 vCPUs (AMD EPYC)."]}}